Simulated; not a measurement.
{"series": "A molecule breaks one of a surface atom's bonds (the etchant: H₂O; the surface: α-quartz SiO₂(10-10) with 7.6 vicinal silanols per nm²; the site: 1; the bond: to *O (a back bond); the atom's end groups: (OH)₃; the atom's bonds to the solid: 1; the earlier steps: 2 × H₂O)", "what_changes": "the proton's relay", "about": "These values are gathered from the members' own records, and the series may have further members that aren't given here. A pair of members is compared in the methods that have both. The methods disagree on it if two put it in opposite orders, each by more than any stated margin, and it's otherwise too close to tell if one is within that margin. Signs are counted likewise. A percentage is null where the mean size is within the margin. Agreement between methods doesn't show that they're right.", "quantities": [{"quantity": "the barrier from the lowest earlier minimum on the surface to the saddle, in eV", "methods_and_checks": [{"for": ["H₂O", "none"], "about": "Plane-wave PAW DFT on slabs in VASP 6.6.1, with no zero-point terms. A learned potential proposed the structures, r²SCAN+rVV10 converged them, and any other method is a single point on those. Where 17 saddles from the same search were set against experiments, mostly for small molecules on silicon and metals, r²SCAN+rVV10's energy from the gas was off by 0.38 eV on average (70% of their mean size), and too low in 16. Against seven measured activation energies of eliminations from silanes, halodisilanes and germanes in the gas, r²SCAN+rVV10 with zero-point terms was off by 0.18 eV on average (8%), and missed our mark on the changes between like reactions (0.28 eV off, or about 100% of their mean size). On those molecules ωB97M-V (7%) and CCSD(T) (5%) met our marks. The highest step of one atom's removal didn't predict the measured activation energies of eight whole etches of Si and SiO₂, and missed our mark. Three of those, all by halogens or their atoms, had a stage for which no path to a stable product was found, and the other five were off by 0.8 eV on average (about 80%). These checks, and any counts of repeated searches, are from calculations in our DFT code, another code. The quickest 26 of 28 steps that were searched afresh in both codes had the same sort of outcome, though in one a search found only a part of the path. Their r²SCAN+rVV10 barriers and other energies differed by a mean 0.018 eV (under 2%), and by at most 0.05 eV but for two reaction energies (0.13 and 0.28 eV), whose searches probably found different products. The other 2 weren't compared. RPBE has no dispersion term, so can put a state that dispersion binds, as it does a large adsorbed molecule, far too high. The methods' agreement is therefore also counted without it. A value “on a cluster” is a hybrid's on the slab, corrected to the named method on a cluster that is cut from it, and so isn't independent of that hybrid's."}, {"for": ["a group of the surface"], "about": "Plane-wave PAW DFT on slabs in VASP 6.6.1, with no zero-point terms. A learned potential proposed the structures, r²SCAN+rVV10 converged them, and any other method is a single point on those. Where 17 saddles from the same search were set against experiments, mostly for small molecules on silicon and metals, r²SCAN+rVV10's energy from the gas was off by 0.38 eV on average (70% of their mean size), and too low in 16. Against seven measured activation energies of eliminations from silanes, halodisilanes and germanes in the gas, r²SCAN+rVV10 with zero-point terms was off by 0.18 eV on average (8%), and missed our mark on the changes between like reactions (0.28 eV off, or about 100% of their mean size). On those molecules ωB97M-V (7%) and CCSD(T) (5%) met our marks. The highest step of one atom's removal didn't predict the measured activation energies of eight whole etches of Si and SiO₂, and missed our mark. Three of those, all by halogens or their atoms, had a stage for which no path to a stable product was found, and the other five were off by 0.8 eV on average (about 80%). These checks, and any counts of repeated searches, are from calculations in our DFT code, another code. The quickest 26 of 28 steps that were searched afresh in both codes had the same sort of outcome, though in one a search found only a part of the path. Their r²SCAN+rVV10 barriers and other energies differed by a mean 0.018 eV (under 2%), and by at most 0.05 eV but for two reaction energies (0.13 and 0.28 eV), whose searches probably found different products. The other 2 weren't compared. RPBE has no dispersion term, so can put a state that dispersion binds, as it does a large adsorbed molecule, far too high. The methods' agreement is therefore also counted without it."}], "members": [{"member": "H₂O", "note": "Its own record lists a doubt.", "r²SCAN+rVV10": 1.51, "CCSD(T) on a cluster": 1.76, "HSE06-D3(BJ)": 1.64, "rev-vdW-DF2": 1.41, "RPBE": 1.57, "ωB97M-V on a cluster": 1.63}, {"member": "a group of the surface", "note": "Only a part of the step has a saddle."}, {"member": "none", "r²SCAN+rVV10": 1.44, "CCSD(T) on a cluster": 1.62, "HSE06-D3(BJ)": 1.55, "rev-vdW-DF2": 1.4, "RPBE": 1.47, "ωB97M-V on a cluster": 1.54}], "agreement": {"margin": 0.03, "all methods but CCSD(T) on a cluster and RPBE and ωB97M-V on a cluster": {"on_each_member's_sign": {"agree": 2, "disagree": 0}, "on_each_pair's_order": {"agree": 0, "disagree": 0, "too_close_to_tell": 1}}, "all methods": {"on_each_member's_sign": {"agree": 2, "disagree": 0}, "on_each_pair's_order": {"agree": 0, "disagree": 0, "too_close_to_tell": 1}}, "HSE06-D3(BJ) against r²SCAN+rVV10": {"on_each_member's_sign": {"agree": 2, "disagree": 0}, "on_each_pair's_order": {"agree": 1, "disagree": 0}, "mean_difference": 0.12, "mean_absolute_difference_as_percent_of_the_mean_size": 8.1, "mean_absolute_difference_in_changes_between_members_as_percent_of_their_mean_size": 28.6}, "rev-vdW-DF2 against r²SCAN+rVV10": {"on_each_member's_sign": {"agree": 2, "disagree": 0}, "on_each_pair's_order": {"agree": 0, "disagree": 0, "too_close_to_tell": 1}, "mean_difference": -0.07, "mean_absolute_difference_as_percent_of_the_mean_size": 4.7, "mean_absolute_difference_in_changes_between_members_as_percent_of_their_mean_size": 85.7}, "CCSD(T) on a cluster against r²SCAN+rVV10": {"on_each_member's_sign": {"agree": 2, "disagree": 0}, "on_each_pair's_order": {"agree": 1, "disagree": 0}, "mean_difference": 0.215, "mean_absolute_difference_as_percent_of_the_mean_size": 14.6, "mean_absolute_difference_in_changes_between_members_as_percent_of_their_mean_size": 100.0}, "RPBE against r²SCAN+rVV10": {"on_each_member's_sign": {"agree": 2, "disagree": 0}, "on_each_pair's_order": {"agree": 1, "disagree": 0}, "mean_difference": 0.045, "mean_absolute_difference_as_percent_of_the_mean_size": 3.1, "mean_absolute_difference_in_changes_between_members_as_percent_of_their_mean_size": 42.9}, "ωB97M-V on a cluster against r²SCAN+rVV10": {"on_each_member's_sign": {"agree": 2, "disagree": 0}, "on_each_pair's_order": {"agree": 1, "disagree": 0}, "mean_difference": 0.11, "mean_absolute_difference_as_percent_of_the_mean_size": 7.5, "mean_absolute_difference_in_changes_between_members_as_percent_of_their_mean_size": 28.6}}}, {"quantity": "the largest rise on the whole way from the reactants to the products, any desorption included, in eV", "methods_and_checks": [{"for": ["H₂O", "none"], "about": "Plane-wave PAW DFT on slabs in VASP 6.6.1, with no zero-point terms. A learned potential proposed the structures, r²SCAN+rVV10 converged them, and any other method is a single point on those. Where 17 saddles from the same search were set against experiments, mostly for small molecules on silicon and metals, r²SCAN+rVV10's energy from the gas was off by 0.38 eV on average (70% of their mean size), and too low in 16. Against seven measured activation energies of eliminations from silanes, halodisilanes and germanes in the gas, r²SCAN+rVV10 with zero-point terms was off by 0.18 eV on average (8%), and missed our mark on the changes between like reactions (0.28 eV off, or about 100% of their mean size). On those molecules ωB97M-V (7%) and CCSD(T) (5%) met our marks. The highest step of one atom's removal didn't predict the measured activation energies of eight whole etches of Si and SiO₂, and missed our mark. Three of those, all by halogens or their atoms, had a stage for which no path to a stable product was found, and the other five were off by 0.8 eV on average (about 80%). These checks, and any counts of repeated searches, are from calculations in our DFT code, another code. The quickest 26 of 28 steps that were searched afresh in both codes had the same sort of outcome, though in one a search found only a part of the path. Their r²SCAN+rVV10 barriers and other energies differed by a mean 0.018 eV (under 2%), and by at most 0.05 eV but for two reaction energies (0.13 and 0.28 eV), whose searches probably found different products. The other 2 weren't compared. RPBE has no dispersion term, so can put a state that dispersion binds, as it does a large adsorbed molecule, far too high. The methods' agreement is therefore also counted without it. A value “on a cluster” is a hybrid's on the slab, corrected to the named method on a cluster that is cut from it, and so isn't independent of that hybrid's."}, {"for": ["a group of the surface"], "about": "Plane-wave PAW DFT on slabs in VASP 6.6.1, with no zero-point terms. A learned potential proposed the structures, r²SCAN+rVV10 converged them, and any other method is a single point on those. Where 17 saddles from the same search were set against experiments, mostly for small molecules on silicon and metals, r²SCAN+rVV10's energy from the gas was off by 0.38 eV on average (70% of their mean size), and too low in 16. Against seven measured activation energies of eliminations from silanes, halodisilanes and germanes in the gas, r²SCAN+rVV10 with zero-point terms was off by 0.18 eV on average (8%), and missed our mark on the changes between like reactions (0.28 eV off, or about 100% of their mean size). On those molecules ωB97M-V (7%) and CCSD(T) (5%) met our marks. The highest step of one atom's removal didn't predict the measured activation energies of eight whole etches of Si and SiO₂, and missed our mark. Three of those, all by halogens or their atoms, had a stage for which no path to a stable product was found, and the other five were off by 0.8 eV on average (about 80%). These checks, and any counts of repeated searches, are from calculations in our DFT code, another code. The quickest 26 of 28 steps that were searched afresh in both codes had the same sort of outcome, though in one a search found only a part of the path. Their r²SCAN+rVV10 barriers and other energies differed by a mean 0.018 eV (under 2%), and by at most 0.05 eV but for two reaction energies (0.13 and 0.28 eV), whose searches probably found different products. The other 2 weren't compared. RPBE has no dispersion term, so can put a state that dispersion binds, as it does a large adsorbed molecule, far too high. The methods' agreement is therefore also counted without it."}], "members": [{"member": "H₂O", "note": "Its own record lists a doubt. It includes the relay's own desorption. In r²SCAN+rVV10 its surface after the step lies 0.17 eV above the lowest product found, so a better way to the gas may need up to that much less.", "r²SCAN+rVV10": 2.39, "CCSD(T) on a cluster": 2.25, "HSE06-D3(BJ)": 2.31, "rev-vdW-DF2": 2.2, "RPBE": 1.57, "ωB97M-V on a cluster": 2.27}, {"member": "a group of the surface", "note": "Its own record lists a doubt. A proton is held on the way by the surface's own O, so the surface helps this path as a base or a relay would. The relay passes a proton to an OH on the reacting atom itself, and one reaches the O by way of two silanols as the bond parts. Intermediates 2 and 3 are already the product, but for the numbering of its H atoms. ", "r²SCAN+rVV10": 1.6, "HSE06-D3(BJ)": 1.65, "rev-vdW-DF2": 1.52, "RPBE": 1.76}, {"member": "none", "r²SCAN+rVV10": 1.6, "CCSD(T) on a cluster": 1.62, "HSE06-D3(BJ)": 1.59, "rev-vdW-DF2": 1.48, "RPBE": 1.47, "ωB97M-V on a cluster": 1.58}], "agreement": {"margin": 0.03, "all methods but CCSD(T) on a cluster and RPBE and ωB97M-V on a cluster": {"on_each_member's_sign": {"agree": 3, "disagree": 0}, "on_each_pair's_order": {"agree": 2, "disagree": 0, "too_close_to_tell": 1}}, "all methods": {"on_each_member's_sign": {"agree": 3, "disagree": 0}, "on_each_pair's_order": {"agree": 1, "disagree": 1, "too_close_to_tell": 1}}, "HSE06-D3(BJ) against r²SCAN+rVV10": {"on_each_member's_sign": {"agree": 3, "disagree": 0}, "on_each_pair's_order": {"agree": 2, "disagree": 0, "too_close_to_tell": 1}, "mean_difference": -0.0133, "mean_absolute_difference_as_percent_of_the_mean_size": 2.5, "mean_absolute_difference_in_changes_between_members_as_percent_of_their_mean_size": 16.5}, "rev-vdW-DF2 against r²SCAN+rVV10": {"on_each_member's_sign": {"agree": 3, "disagree": 0}, "on_each_pair's_order": {"agree": 2, "disagree": 0, "too_close_to_tell": 1}, "mean_difference": -0.13, "mean_absolute_difference_as_percent_of_the_mean_size": 7.0, "mean_absolute_difference_in_changes_between_members_as_percent_of_their_mean_size": 13.9}, "RPBE against r²SCAN+rVV10": {"on_each_member's_sign": {"agree": 3, "disagree": 0}, "on_each_pair's_order": {"agree": 1, "disagree": 1, "too_close_to_tell": 1}, "mean_difference": -0.263, "mean_absolute_difference_as_percent_of_the_mean_size": 19.9, "mean_absolute_difference_in_changes_between_members_as_percent_of_their_mean_size": 124.1}, "CCSD(T) on a cluster against r²SCAN+rVV10": {"on_each_member's_sign": {"agree": 2, "disagree": 0}, "on_each_pair's_order": {"agree": 1, "disagree": 0}, "mean_difference": -0.06, "mean_absolute_difference_as_percent_of_the_mean_size": 4.0, "mean_absolute_difference_in_changes_between_members_as_percent_of_their_mean_size": 20.3}, "ωB97M-V on a cluster against r²SCAN+rVV10": {"on_each_member's_sign": {"agree": 2, "disagree": 0}, "on_each_pair's_order": {"agree": 1, "disagree": 0}, "mean_difference": -0.07, "mean_absolute_difference_as_percent_of_the_mean_size": 3.5, "mean_absolute_difference_in_changes_between_members_as_percent_of_their_mean_size": 12.7}}}, {"quantity": "the saddle's energy from the gas, in eV", "methods_and_checks": [{"for": ["H₂O", "none"], "about": "Plane-wave PAW DFT on slabs in VASP 6.6.1, with no zero-point terms. A learned potential proposed the structures, r²SCAN+rVV10 converged them, and any other method is a single point on those. Where 17 saddles from the same search were set against experiments, mostly for small molecules on silicon and metals, r²SCAN+rVV10's energy from the gas was off by 0.38 eV on average (70% of their mean size), and too low in 16. Against seven measured activation energies of eliminations from silanes, halodisilanes and germanes in the gas, r²SCAN+rVV10 with zero-point terms was off by 0.18 eV on average (8%), and missed our mark on the changes between like reactions (0.28 eV off, or about 100% of their mean size). On those molecules ωB97M-V (7%) and CCSD(T) (5%) met our marks. The highest step of one atom's removal didn't predict the measured activation energies of eight whole etches of Si and SiO₂, and missed our mark. Three of those, all by halogens or their atoms, had a stage for which no path to a stable product was found, and the other five were off by 0.8 eV on average (about 80%). These checks, and any counts of repeated searches, are from calculations in our DFT code, another code. The quickest 26 of 28 steps that were searched afresh in both codes had the same sort of outcome, though in one a search found only a part of the path. Their r²SCAN+rVV10 barriers and other energies differed by a mean 0.018 eV (under 2%), and by at most 0.05 eV but for two reaction energies (0.13 and 0.28 eV), whose searches probably found different products. The other 2 weren't compared. RPBE has no dispersion term, so can put a state that dispersion binds, as it does a large adsorbed molecule, far too high. The methods' agreement is therefore also counted without it. A value “on a cluster” is a hybrid's on the slab, corrected to the named method on a cluster that is cut from it, and so isn't independent of that hybrid's."}, {"for": ["a group of the surface"], "about": "Plane-wave PAW DFT on slabs in VASP 6.6.1, with no zero-point terms. A learned potential proposed the structures, r²SCAN+rVV10 converged them, and any other method is a single point on those. Where 17 saddles from the same search were set against experiments, mostly for small molecules on silicon and metals, r²SCAN+rVV10's energy from the gas was off by 0.38 eV on average (70% of their mean size), and too low in 16. Against seven measured activation energies of eliminations from silanes, halodisilanes and germanes in the gas, r²SCAN+rVV10 with zero-point terms was off by 0.18 eV on average (8%), and missed our mark on the changes between like reactions (0.28 eV off, or about 100% of their mean size). On those molecules ωB97M-V (7%) and CCSD(T) (5%) met our marks. The highest step of one atom's removal didn't predict the measured activation energies of eight whole etches of Si and SiO₂, and missed our mark. Three of those, all by halogens or their atoms, had a stage for which no path to a stable product was found, and the other five were off by 0.8 eV on average (about 80%). These checks, and any counts of repeated searches, are from calculations in our DFT code, another code. The quickest 26 of 28 steps that were searched afresh in both codes had the same sort of outcome, though in one a search found only a part of the path. Their r²SCAN+rVV10 barriers and other energies differed by a mean 0.018 eV (under 2%), and by at most 0.05 eV but for two reaction energies (0.13 and 0.28 eV), whose searches probably found different products. The other 2 weren't compared. RPBE has no dispersion term, so can put a state that dispersion binds, as it does a large adsorbed molecule, far too high. The methods' agreement is therefore also counted without it."}], "members": [{"member": "H₂O", "note": "Its own record lists a doubt.", "r²SCAN+rVV10": 0.09, "CCSD(T) on a cluster": 0.51, "HSE06-D3(BJ)": 0.32, "rev-vdW-DF2": 0.09, "RPBE": 0.96, "ωB97M-V on a cluster": 0.34}, {"member": "a group of the surface", "note": "Only a part of the step has a saddle."}, {"member": "none", "r²SCAN+rVV10": 0.63, "CCSD(T) on a cluster": 0.88, "HSE06-D3(BJ)": 0.79, "rev-vdW-DF2": 0.63, "RPBE": 1.11, "ωB97M-V on a cluster": 0.78}], "agreement": {"margin": 0.03, "all methods but CCSD(T) on a cluster and RPBE and ωB97M-V on a cluster": {"on_each_member's_sign": {"agree": 2, "disagree": 0}, "on_each_pair's_order": {"agree": 1, "disagree": 0}}, "all methods": {"on_each_member's_sign": {"agree": 2, "disagree": 0}, "on_each_pair's_order": {"agree": 1, "disagree": 0}}, "HSE06-D3(BJ) against r²SCAN+rVV10": {"on_each_member's_sign": {"agree": 2, "disagree": 0}, "on_each_pair's_order": {"agree": 1, "disagree": 0}, "mean_difference": 0.195, "mean_absolute_difference_as_percent_of_the_mean_size": 54.2, "mean_absolute_difference_in_changes_between_members_as_percent_of_their_mean_size": 13.0}, "rev-vdW-DF2 against r²SCAN+rVV10": {"on_each_member's_sign": {"agree": 2, "disagree": 0}, "on_each_pair's_order": {"agree": 1, "disagree": 0}, "mean_difference": 0.0, "mean_absolute_difference_as_percent_of_the_mean_size": 0.0, "mean_absolute_difference_in_changes_between_members_as_percent_of_their_mean_size": 0.0}, "CCSD(T) on a cluster against r²SCAN+rVV10": {"on_each_member's_sign": {"agree": 2, "disagree": 0}, "on_each_pair's_order": {"agree": 1, "disagree": 0}, "mean_difference": 0.335, "mean_absolute_difference_as_percent_of_the_mean_size": 93.1, "mean_absolute_difference_in_changes_between_members_as_percent_of_their_mean_size": 31.5}, "RPBE against r²SCAN+rVV10": {"on_each_member's_sign": {"agree": 2, "disagree": 0}, "on_each_pair's_order": {"agree": 1, "disagree": 0}, "mean_difference": 0.675, "mean_absolute_difference_as_percent_of_the_mean_size": 187.5, "mean_absolute_difference_in_changes_between_members_as_percent_of_their_mean_size": 72.2}, "ωB97M-V on a cluster against r²SCAN+rVV10": {"on_each_member's_sign": {"agree": 2, "disagree": 0}, "on_each_pair's_order": {"agree": 1, "disagree": 0}, "mean_difference": 0.2, "mean_absolute_difference_as_percent_of_the_mean_size": 55.6, "mean_absolute_difference_in_changes_between_members_as_percent_of_their_mean_size": 18.5}}}, {"quantity": "the adsorption energy, in eV", "methods_and_checks": [{"for": ["H₂O", "none"], "about": "Plane-wave PAW DFT on slabs in VASP 6.6.1, with no zero-point terms. A learned potential proposed the structures, r²SCAN+rVV10 converged them, and any other method is a single point on those. Where 17 saddles from the same search were set against experiments, mostly for small molecules on silicon and metals, r²SCAN+rVV10's energy from the gas was off by 0.38 eV on average (70% of their mean size), and too low in 16. Against seven measured activation energies of eliminations from silanes, halodisilanes and germanes in the gas, r²SCAN+rVV10 with zero-point terms was off by 0.18 eV on average (8%), and missed our mark on the changes between like reactions (0.28 eV off, or about 100% of their mean size). On those molecules ωB97M-V (7%) and CCSD(T) (5%) met our marks. The highest step of one atom's removal didn't predict the measured activation energies of eight whole etches of Si and SiO₂, and missed our mark. Three of those, all by halogens or their atoms, had a stage for which no path to a stable product was found, and the other five were off by 0.8 eV on average (about 80%). These checks, and any counts of repeated searches, are from calculations in our DFT code, another code. The quickest 26 of 28 steps that were searched afresh in both codes had the same sort of outcome, though in one a search found only a part of the path. Their r²SCAN+rVV10 barriers and other energies differed by a mean 0.018 eV (under 2%), and by at most 0.05 eV but for two reaction energies (0.13 and 0.28 eV), whose searches probably found different products. The other 2 weren't compared. RPBE has no dispersion term, so can put a state that dispersion binds, as it does a large adsorbed molecule, far too high. The methods' agreement is therefore also counted without it. A value “on a cluster” is a hybrid's on the slab, corrected to the named method on a cluster that is cut from it, and so isn't independent of that hybrid's."}, {"for": ["a group of the surface"], "about": "Plane-wave PAW DFT on slabs in VASP 6.6.1, with no zero-point terms. A learned potential proposed the structures, r²SCAN+rVV10 converged them, and any other method is a single point on those. Where 17 saddles from the same search were set against experiments, mostly for small molecules on silicon and metals, r²SCAN+rVV10's energy from the gas was off by 0.38 eV on average (70% of their mean size), and too low in 16. Against seven measured activation energies of eliminations from silanes, halodisilanes and germanes in the gas, r²SCAN+rVV10 with zero-point terms was off by 0.18 eV on average (8%), and missed our mark on the changes between like reactions (0.28 eV off, or about 100% of their mean size). On those molecules ωB97M-V (7%) and CCSD(T) (5%) met our marks. The highest step of one atom's removal didn't predict the measured activation energies of eight whole etches of Si and SiO₂, and missed our mark. Three of those, all by halogens or their atoms, had a stage for which no path to a stable product was found, and the other five were off by 0.8 eV on average (about 80%). These checks, and any counts of repeated searches, are from calculations in our DFT code, another code. The quickest 26 of 28 steps that were searched afresh in both codes had the same sort of outcome, though in one a search found only a part of the path. Their r²SCAN+rVV10 barriers and other energies differed by a mean 0.018 eV (under 2%), and by at most 0.05 eV but for two reaction energies (0.13 and 0.28 eV), whose searches probably found different products. The other 2 weren't compared. RPBE has no dispersion term, so can put a state that dispersion binds, as it does a large adsorbed molecule, far too high. The methods' agreement is therefore also counted without it."}], "members": [{"member": "H₂O", "note": "Its own record lists a doubt.", "r²SCAN+rVV10": -1.42, "CCSD(T) on a cluster": -1.25, "HSE06-D3(BJ)": -1.32, "rev-vdW-DF2": -1.33, "RPBE": -0.61, "ωB97M-V on a cluster": -1.29}, {"member": "a group of the surface", "note": "Its own record lists a doubt.", "r²SCAN+rVV10": -0.82, "HSE06-D3(BJ)": -0.77, "rev-vdW-DF2": -0.77, "RPBE": -0.36}, {"member": "none", "r²SCAN+rVV10": -0.82, "CCSD(T) on a cluster": -0.74, "HSE06-D3(BJ)": -0.77, "rev-vdW-DF2": -0.77, "RPBE": -0.36, "ωB97M-V on a cluster": -0.76}], "agreement": {"margin": 0.03, "all methods but CCSD(T) on a cluster and RPBE and ωB97M-V on a cluster": {"on_each_member's_sign": {"agree": 3, "disagree": 0}, "on_each_pair's_order": {"agree": 2, "disagree": 0, "too_close_to_tell": 1}}, "all methods": {"on_each_member's_sign": {"agree": 3, "disagree": 0}, "on_each_pair's_order": {"agree": 2, "disagree": 0, "too_close_to_tell": 1}}, "HSE06-D3(BJ) against r²SCAN+rVV10": {"on_each_member's_sign": {"agree": 3, "disagree": 0}, "on_each_pair's_order": {"agree": 2, "disagree": 0, "too_close_to_tell": 1}, "mean_difference": 0.0667, "mean_absolute_difference_as_percent_of_the_mean_size": 6.5, "mean_absolute_difference_in_changes_between_members_as_percent_of_their_mean_size": 8.3}, "rev-vdW-DF2 against r²SCAN+rVV10": {"on_each_member's_sign": {"agree": 3, "disagree": 0}, "on_each_pair's_order": {"agree": 2, "disagree": 0, "too_close_to_tell": 1}, "mean_difference": 0.0633, "mean_absolute_difference_as_percent_of_the_mean_size": 6.2, "mean_absolute_difference_in_changes_between_members_as_percent_of_their_mean_size": 6.7}, "RPBE against r²SCAN+rVV10": {"on_each_member's_sign": {"agree": 3, "disagree": 0}, "on_each_pair's_order": {"agree": 2, "disagree": 0, "too_close_to_tell": 1}, "mean_difference": 0.577, "mean_absolute_difference_as_percent_of_the_mean_size": 56.5, "mean_absolute_difference_in_changes_between_members_as_percent_of_their_mean_size": 58.3}, "CCSD(T) on a cluster against r²SCAN+rVV10": {"on_each_member's_sign": {"agree": 2, "disagree": 0}, "on_each_pair's_order": {"agree": 1, "disagree": 0}, "mean_difference": 0.125, "mean_absolute_difference_as_percent_of_the_mean_size": 11.2, "mean_absolute_difference_in_changes_between_members_as_percent_of_their_mean_size": 15.0}, "ωB97M-V on a cluster against r²SCAN+rVV10": {"on_each_member's_sign": {"agree": 2, "disagree": 0}, "on_each_pair's_order": {"agree": 1, "disagree": 0}, "mean_difference": 0.095, "mean_absolute_difference_as_percent_of_the_mean_size": 8.5, "mean_absolute_difference_in_changes_between_members_as_percent_of_their_mean_size": 11.7}}}, {"quantity": "the reaction energy, in eV", "methods_and_checks": [{"for": ["H₂O", "none"], "about": "Plane-wave PAW DFT on slabs in VASP 6.6.1, with no zero-point terms. A learned potential proposed the structures, r²SCAN+rVV10 converged them, and any other method is a single point on those. Where 17 saddles from the same search were set against experiments, mostly for small molecules on silicon and metals, r²SCAN+rVV10's energy from the gas was off by 0.38 eV on average (70% of their mean size), and too low in 16. Against seven measured activation energies of eliminations from silanes, halodisilanes and germanes in the gas, r²SCAN+rVV10 with zero-point terms was off by 0.18 eV on average (8%), and missed our mark on the changes between like reactions (0.28 eV off, or about 100% of their mean size). On those molecules ωB97M-V (7%) and CCSD(T) (5%) met our marks. The highest step of one atom's removal didn't predict the measured activation energies of eight whole etches of Si and SiO₂, and missed our mark. Three of those, all by halogens or their atoms, had a stage for which no path to a stable product was found, and the other five were off by 0.8 eV on average (about 80%). These checks, and any counts of repeated searches, are from calculations in our DFT code, another code. The quickest 26 of 28 steps that were searched afresh in both codes had the same sort of outcome, though in one a search found only a part of the path. Their r²SCAN+rVV10 barriers and other energies differed by a mean 0.018 eV (under 2%), and by at most 0.05 eV but for two reaction energies (0.13 and 0.28 eV), whose searches probably found different products. The other 2 weren't compared. RPBE has no dispersion term, so can put a state that dispersion binds, as it does a large adsorbed molecule, far too high. The methods' agreement is therefore also counted without it. A value “on a cluster” is a hybrid's on the slab, corrected to the named method on a cluster that is cut from it, and so isn't independent of that hybrid's. A relay comes back unchanged, so it can't change this energy. Any differences here only show which forms of the surface and the product each case's search found."}, {"for": ["a group of the surface"], "about": "Plane-wave PAW DFT on slabs in VASP 6.6.1, with no zero-point terms. A learned potential proposed the structures, r²SCAN+rVV10 converged them, and any other method is a single point on those. Where 17 saddles from the same search were set against experiments, mostly for small molecules on silicon and metals, r²SCAN+rVV10's energy from the gas was off by 0.38 eV on average (70% of their mean size), and too low in 16. Against seven measured activation energies of eliminations from silanes, halodisilanes and germanes in the gas, r²SCAN+rVV10 with zero-point terms was off by 0.18 eV on average (8%), and missed our mark on the changes between like reactions (0.28 eV off, or about 100% of their mean size). On those molecules ωB97M-V (7%) and CCSD(T) (5%) met our marks. The highest step of one atom's removal didn't predict the measured activation energies of eight whole etches of Si and SiO₂, and missed our mark. Three of those, all by halogens or their atoms, had a stage for which no path to a stable product was found, and the other five were off by 0.8 eV on average (about 80%). These checks, and any counts of repeated searches, are from calculations in our DFT code, another code. The quickest 26 of 28 steps that were searched afresh in both codes had the same sort of outcome, though in one a search found only a part of the path. Their r²SCAN+rVV10 barriers and other energies differed by a mean 0.018 eV (under 2%), and by at most 0.05 eV but for two reaction energies (0.13 and 0.28 eV), whose searches probably found different products. The other 2 weren't compared. RPBE has no dispersion term, so can put a state that dispersion binds, as it does a large adsorbed molecule, far too high. The methods' agreement is therefore also counted without it. A relay comes back unchanged, so it can't change this energy. Any differences here only show which forms of the surface and the product each case's search found."}], "members": [{"member": "H₂O", "note": "Its own record lists a doubt. It's to the lowest product found. The path's own is +0.96 eV in r²SCAN+rVV10.", "r²SCAN+rVV10": 0.79, "HSE06-D3(BJ)": 0.82, "rev-vdW-DF2": 0.71, "RPBE": -0.11}, {"member": "a group of the surface", "note": "Its own record lists a doubt.", "r²SCAN+rVV10": 0.79, "HSE06-D3(BJ)": 0.82, "rev-vdW-DF2": 0.71, "RPBE": -0.1}, {"member": "none", "r²SCAN+rVV10": 0.79, "CCSD(T) on a cluster": 0.84, "HSE06-D3(BJ)": 0.82, "rev-vdW-DF2": 0.71, "RPBE": -0.1, "ωB97M-V on a cluster": 0.82}], "agreement": {"margin": 0.03, "all methods but RPBE and CCSD(T) on a cluster and ωB97M-V on a cluster": {"on_each_member's_sign": {"agree": 3, "disagree": 0}, "on_each_pair's_order": {"agree": 0, "disagree": 0, "too_close_to_tell": 3}}, "all methods": {"on_each_member's_sign": {"agree": 0, "disagree": 3}, "on_each_pair's_order": {"agree": 0, "disagree": 0, "too_close_to_tell": 3}}, "HSE06-D3(BJ) against r²SCAN+rVV10": {"on_each_member's_sign": {"agree": 3, "disagree": 0}, "on_each_pair's_order": {"agree": 0, "disagree": 0, "too_close_to_tell": 3}, "mean_difference": 0.03, "mean_absolute_difference_as_percent_of_the_mean_size": 3.8, "mean_absolute_difference_in_changes_between_members_as_percent_of_their_mean_size": null}, "rev-vdW-DF2 against r²SCAN+rVV10": {"on_each_member's_sign": {"agree": 3, "disagree": 0}, "on_each_pair's_order": {"agree": 0, "disagree": 0, "too_close_to_tell": 3}, "mean_difference": -0.08, "mean_absolute_difference_as_percent_of_the_mean_size": 10.1, "mean_absolute_difference_in_changes_between_members_as_percent_of_their_mean_size": null}, "RPBE against r²SCAN+rVV10": {"on_each_member's_sign": {"agree": 0, "disagree": 3}, "on_each_pair's_order": {"agree": 0, "disagree": 0, "too_close_to_tell": 3}, "mean_difference": -0.893, "mean_absolute_difference_as_percent_of_the_mean_size": 113.1, "mean_absolute_difference_in_changes_between_members_as_percent_of_their_mean_size": null}}}]}